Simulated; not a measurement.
{"material": "amorphous Be₀.₉Ti₀.₁O₁.₁ on monolayer WSe₂", "family": "amorphous insulators on monolayer channels", "design": {"channel": "WSe2", "host": "Be", "guest": "Ti", "share": 0.1, "nitrogen": 0}, "what": "one cell of amorphous Be₀.₉Ti₀.₁O₁.₁", "formula": "Be61Ti7O75", "method": "Quenched from the melt with the learned potential PET-MAD, which also gave the vibrations, and relaxed with its cell in r²SCAN (our DFT code). The gap with vibrations is from one snapshot, so its difference from the gap at rest is noisy. A gap is at Γ. It passes over one filled level for every 20 anions, and up to as many empty ones that are spread over fewer than ten atoms. The optical permittivity is from r²SCAN in VASP.", "check_against_measurements": {"summary": "This method failed its check, against 20 barriers for holes by photoemission on MoS₂ and WS₂ of one or more layers. A change of insulator was 1.31 eV off (root mean square), where 0.5 was allowed and predicting no change gives 1.28. The values were 1.0 eV off, and the worst, one each of TiO₂ and ZnO, 2.5 eV. Three changes of channel on silica were 0.95 eV off, against 0.57. Six conduction edges by internal photoemission were from 0.4 eV too low to 1.4 eV too high. These figures are from before hydrogen was tethered to the anions in the melt. The channel's gap, which the barrier for electrons subtracts, is unchecked, as are the density, the permittivity and the bonds.", "properties": {}}, "caveats": ["By our own rule, a cell is partly crystallised if its cations' strongest Bragg peak is over half a perfect crystal's. Glassy ones have 0.15 to 0.4 of it, and some lie between.", "The hybrid's gaps of these glasses can miss those of real films by about 2 eV either way. Silica's is 9.9 eV against a measured 8.9 (Afanas'ev and Stesmans, 2000)."], "quench_ps": 15.3, "partly_crystallised": false, "density_g_cm3": 2.596, "optical_permittivity_zz": 2.995, "gap_ev": {"r2scan": 3.737, "hse06": 5.099, "dielectric_dependent_pbe0": 6.771, "dielectric_dependent_pbe0_with_vibrations": 6.777}, "cations": {"Be": {"anions_around": 3.623, "median_bond_angstrom": 1.605}, "Ti": {"anions_around": 5.429, "median_bond_angstrom": 1.9}}, "largest_force_left_ev_angstrom": 0.033, "structure_from_learned_potential": {"lattice_angstrom": [[11.009, 0.0, 0.0], [0.0, 11.009, 0.0], [0.0, 0.0, 11.009]], "sites_fractional": [["O", 0.4129, 0.4135, 0.2064], ["Be", 0.7493, 0.4311, 0.1325], ["O", 0.6282, 0.1558, 0.7401], ["O", 0.5078, 0.5972, 0.0274], ["O", 0.6465, 0.0115, 0.1454], ["O", 0.8449, 0.3506, 0.4366], ["O", 0.8818, 0.2414, 0.6415], ["Be", 0.7134, 0.1021, 0.8614], ["O", 0.2181, 0.1262, 0.594], ["O", 0.8114, 0.7221, 0.6081], ["O", 0.6138, 0.5568, 0.6729], ["Ti", 0.6196, 0.3252, 0.7475], ["O", 0.6144, 0.3858, 0.121], ["Be", 0.8599, 0.1266, 0.5402], ["O", 0.8981, 0.721, 0.0318], ["O", 0.9037, 0.8373, 0.8146], ["Be", 0.3907, 0.2633, 0.144], ["O", 0.9613, 0.3487, 0.8485], ["Be", 0.1895, 0.4828, 0.8908], ["O", 0.6029, 0.9392, 0.6334], ["O", 0.1421, 0.5267, 0.7564], ["Be", 0.8924, 0.5901, 0.2681], ["Be", 0.2228, 0.0217, 0.4865], ["O", 0.3739, 0.5384, 0.6682], ["O", 0.5586, 0.6167, 0.2345], ["Be", 0.2102, 0.0972, 0.7475], ["Be", 0.784, 0.0342, 0.1206], ["Be", 0.5155, 0.4997, 0.142], ["Be", 0.547, 0.3313, 0.256], ["Be", 0.7716, 0.6858, 0.4558], ["O", 0.8574, 0.1538, 0.1341], ["Be", 0.3208, 0.2033, 0.5193], ["Be", 0.5742, 0.9364, 0.7815], ["Be", 0.2819, 0.4683, 0.2283], ["O", 0.4416, 0.9242, 0.8214], ["O", 0.7546, 0.4139, 0.7993], ["O", 0.7159, 0.6783, 0.8494], ["Ti", 0.5283, 0.6589, 0.3905], ["Be", 0.3798, 0.7962, 0.8372], ["O", 0.913, 0.4713, 0.6462], ["O", 0.8587, 0.1277, 0.855], ["Be", 0.1768, 0.2988, 0.0603], ["Be", 0.0079, 0.5154, 0.7426], ["Be", 0.0298, 0.0538, 0.3634], ["Be", 0.1321, 0.5619, 0.1259], ["Ti", 0.5926, 0.1, 0.5842], ["Be", 0.0052, 0.181, 0.162], ["O", 0.2665, 0.8914, 0.5535], ["O", 0.8986, 0.0201, 0.6343], ["O", 0.3201, 0.5368, 0.8806], ["O", 0.4781, 0.7434, 0.5913], ["Be", 0.397, 0.633, 0.9452], ["Be", 0.3921, 0.4652, 0.7864], ["O", 0.6421, 0.7796, 0.033], ["Be", 0.4084, 0.8756, 0.2732], ["Be", 0.3523, 0.798, 0.6092], ["Be", 0.7066, 0.2869, 0.4615], ["O", 0.017, 0.844, 0.2204], ["Be", 0.0026, 0.7562, 0.3249], ["O", 0.475, 0.9908, 0.319], ["O", 0.1707, 0.4238, 0.1343], ["Be", 0.3576, 0.2588, 0.8954], ["Be", 0.0822, 0.2687, 0.877], ["Be", 0.9747, 0.8387, 0.0845], ["O", 0.3253, 0.1438, 0.8215], ["O", 0.1781, 0.9618, 0.7903], ["O", 0.1101, 0.9538, 0.4158], ["Be", 0.1143, 0.2208, 0.6234], ["O", 0.2929, 0.9815, 0.9993], ["O", 0.8361, 0.4026, 0.0273], ["O", 0.884, 0.694, 0.3644], ["O", 0.718, 0.1407, 0.491], ["Be", 0.1739, 0.9426, 0.9317], ["Be", 0.6115, 0.4884, 0.5383], ["Be", 0.9355, 0.1324, 0.7337], ["Be", 0.1842, 0.8609, 0.6924], ["O", 0.7943, 0.5003, 0.2398], ["O", 0.484, 0.6928, 0.8302], ["Be", 0.384, 0.4595, 0.5481], ["Be", 0.4939, 0.6392, 0.692], ["O", 0.0446, 0.2241, 0.0237], ["Ti", 0.914, 0.8551, 0.6589], ["O", 0.074, 0.3236, 0.5376], ["Ti", 0.7913, 0.8303, 0.9439], ["Be", 0.1286, 0.9276, 0.2451], ["Be", 0.5497, 0.0681, 0.2295], ["Be", 0.9338, 0.3598, 0.5512], ["O", 0.2779, 0.1245, 0.3805], ["O", 0.1376, 0.7217, 0.3878], ["O", 0.3092, 0.345, 0.5276], ["O", 0.9369, 0.1332, 0.42], ["Be", 0.1746, 0.7339, 0.9856], ["Be", 0.1418, 0.8316, 0.4878], ["Be", 0.2593, 0.6037, 0.7404], ["Be", 0.184, 0.3777, 0.4734], ["O", 0.0876, 0.0743, 0.2323], ["O", 0.2443, 0.6158, 0.2138], ["O", 0.4564, 0.1482, 0.5086], ["Be", 0.7458, 0.4496, 0.362], ["Be", 0.1413, 0.5902, 0.3258], ["Ti", 0.7712, 0.5952, 0.7201], ["O", 0.6303, 0.3436, 0.5844], ["Be", 0.5853, 0.8254, 0.5519], ["O", 0.258, 0.2188, 0.1503], ["Be", 0.8759, 0.3513, 0.7306], ["O", 0.466, 0.3522, 0.7995], ["O", 0.2088, 0.3363, 0.9155], ["Be", 0.5932, 0.6801, 0.9265], ["Be", 0.3295, 0.8683, 0.0783], ["O", 0.4888, 0.197, 0.2455], ["O", 0.648, 0.7751, 0.4377], ["O", 0.2793, 0.7502, 0.7281], ["O", 0.0951, 0.8464, 0.9954], ["O", 0.6838, 0.2164, 0.9551], ["Be", 0.9759, 0.6403, 0.9542], ["O", 0.6816, 0.959, 0.8694], ["Be", 0.5795, 0.2825, 0.0237], ["O", 0.4829, 0.5159, 0.4687], ["O", 0.0079, 0.2936, 0.2565], ["Be", 0.5386, 0.7056, 0.1229], ["Be", 0.2628, 0.7396, 0.2884], ["O", 0.6428, 0.3473, 0.3529], ["O", 0.7079, 0.5543, 0.4563], ["O", 0.1117, 0.6046, 0.989], ["Be", 0.0778, 0.4125, 0.2469], ["Be", 0.868, 0.4481, 0.9003], ["Ti", 0.8658, 0.2359, 0.9863], ["O", 0.2606, 0.8706, 0.2175], ["O", 0.4434, 0.2575, 0.0108], ["O", 0.3932, 0.7522, 0.3561], ["O", 0.8565, 0.934, 0.0555], ["O", 0.0269, 0.5607, 0.2344], ["O", 0.4662, 0.838, 0.1399], ["O", 0.0669, 0.8119, 0.6155], ["Be", 0.9285, 0.2614, 0.3637], ["O", 0.3144, 0.7527, 0.973], ["Be", 0.588, 0.8947, 0.0959], ["Be", 0.3597, 0.0229, 0.8826], ["Be", 0.2128, 0.1442, 0.2536], ["O", 0.9209, 0.5727, 0.8436], ["Be", 0.422, 0.1143, 0.3636], ["O", 0.1818, 0.4542, 0.3576], ["O", 0.0816, 0.1793, 0.7576]]}, "structure_after_r2scan": {"lattice_angstrom": [[11.027, 0.033, -0.098], [0.033, 10.988, 0.001], [-0.098, 0.001, 11.005]], "sites_fractional": [["O", 0.4124, 0.4137, 0.206], ["Be", 0.7476, 0.4305, 0.1295], ["O", 0.6287, 0.1473, 0.7325], ["O", 0.5095, 0.5974, 0.0291], ["O", 0.6445, 0.0138, 0.1445], ["O", 0.846, 0.3526, 0.4355], ["O", 0.8817, 0.244, 0.6412], ["Be", 0.7118, 0.1012, 0.8551], ["O", 0.2171, 0.1251, 0.5948], ["O", 0.8144, 0.7221, 0.6074], ["O", 0.6173, 0.5665, 0.6678], ["Ti", 0.6319, 0.3189, 0.752], ["O", 0.6127, 0.3838, 0.1179], ["Be", 0.8593, 0.1272, 0.5372], ["O", 0.8999, 0.7215, 0.0315], ["O", 0.9021, 0.8393, 0.8148], ["Be", 0.3888, 0.2636, 0.1461], ["O", 0.9611, 0.3477, 0.8505], ["Be", 0.1915, 0.4821, 0.8912], ["O", 0.604, 0.9342, 0.6343], ["O", 0.1443, 0.5279, 0.7567], ["Be", 0.8908, 0.5897, 0.2676], ["Be", 0.2214, 0.0207, 0.4868], ["O", 0.3764, 0.5369, 0.6708], ["O", 0.5603, 0.6151, 0.2359], ["Be", 0.2069, 0.0949, 0.7474], ["Be", 0.7817, 0.0351, 0.1194], ["Be", 0.5156, 0.499, 0.1426], ["Be", 0.5477, 0.3289, 0.2555], ["Be", 0.7721, 0.6858, 0.4554], ["O", 0.8523, 0.1569, 0.1294], ["Be", 0.3208, 0.2017, 0.5221], ["Be", 0.5727, 0.937, 0.7803], ["Be", 0.2821, 0.4678, 0.2291], ["O", 0.441, 0.9234, 0.8204], ["O", 0.7616, 0.4213, 0.7946], ["O", 0.7159, 0.6797, 0.8519], ["Ti", 0.5306, 0.6553, 0.3921], ["Be", 0.3804, 0.7949, 0.837], ["O", 0.9182, 0.4739, 0.6439], ["O", 0.8562, 0.1282, 0.8531], ["Be", 0.171, 0.2988, 0.065], ["Be", 0.0105, 0.5249, 0.7387], ["Be", 0.0273, 0.0529, 0.3611], ["Be", 0.1305, 0.5623, 0.1271], ["Ti", 0.5947, 0.0938, 0.5781], ["Be", 0.0011, 0.181, 0.1616], ["O", 0.2652, 0.8912, 0.5543], ["O", 0.8979, 0.0215, 0.6333], ["O", 0.3233, 0.5312, 0.885], ["O", 0.4759, 0.7433, 0.5914], ["Be", 0.3976, 0.6317, 0.9471], ["Be", 0.402, 0.4676, 0.7917], ["O", 0.6428, 0.7802, 0.0348], ["Be", 0.4114, 0.8746, 0.2749], ["Be", 0.3513, 0.7976, 0.6096], ["Be", 0.7063, 0.2891, 0.464], ["O", 0.0175, 0.8425, 0.2206], ["Be", 0.0018, 0.7544, 0.3245], ["O", 0.4778, 0.9901, 0.322], ["O", 0.1678, 0.4239, 0.1361], ["Be", 0.3349, 0.2495, 0.9121], ["Be", 0.0798, 0.2665, 0.877], ["Be", 0.9751, 0.8393, 0.0844], ["O", 0.3208, 0.1434, 0.8238], ["O", 0.1765, 0.9596, 0.7904], ["O", 0.1081, 0.9536, 0.4157], ["Be", 0.1131, 0.2198, 0.6227], ["O", 0.2938, 0.9807, 0.9987], ["O", 0.8341, 0.4054, 0.0244], ["O", 0.8828, 0.6943, 0.3636], ["O", 0.7182, 0.1414, 0.488], ["Be", 0.1736, 0.9416, 0.9319], ["Be", 0.6142, 0.4878, 0.5393], ["Be", 0.933, 0.1335, 0.7322], ["Be", 0.1827, 0.8587, 0.6927], ["O", 0.7933, 0.4995, 0.2379], ["O", 0.4839, 0.6901, 0.831], ["Be", 0.387, 0.4567, 0.5513], ["Be", 0.4944, 0.6396, 0.6912], ["O", 0.0417, 0.2229, 0.0247], ["Ti", 0.9135, 0.8561, 0.6591], ["O", 0.0747, 0.3232, 0.5363], ["Ti", 0.7903, 0.8301, 0.944], ["Be", 0.1285, 0.9261, 0.2449], ["Be", 0.5499, 0.0679, 0.2315], ["Be", 0.936, 0.3628, 0.5493], ["O", 0.2768, 0.1219, 0.3805], ["O", 0.1383, 0.7212, 0.3894], ["O", 0.31, 0.3435, 0.5308], ["O", 0.9356, 0.1332, 0.4176], ["Be", 0.1764, 0.7333, 0.987], ["Be", 0.14, 0.8312, 0.4886], ["Be", 0.2614, 0.6019, 0.7386], ["Be", 0.1848, 0.3774, 0.4749], ["O", 0.0853, 0.0738, 0.2309], ["O", 0.2432, 0.6158, 0.2151], ["O", 0.4553, 0.147, 0.5095], ["Be", 0.745, 0.4498, 0.3602], ["Be", 0.1421, 0.5905, 0.3268], ["Ti", 0.7713, 0.5982, 0.7211], ["O", 0.6378, 0.3465, 0.5866], ["Be", 0.5842, 0.8218, 0.553], ["O", 0.2561, 0.2186, 0.1518], ["Be", 0.8808, 0.3565, 0.7281], ["O", 0.4909, 0.3664, 0.8046], ["O", 0.2057, 0.3331, 0.9196], ["Be", 0.5941, 0.6799, 0.9278], ["Be", 0.3308, 0.8684, 0.0794], ["O", 0.4865, 0.1961, 0.247], ["O", 0.6472, 0.7741, 0.4396], ["O", 0.2795, 0.7483, 0.7276], ["O", 0.096, 0.8458, 0.9961], ["O", 0.6779, 0.2276, 0.9373], ["Be", 0.9786, 0.6426, 0.954], ["O", 0.6804, 0.9598, 0.87], ["Be", 0.573, 0.288, 0.0136], ["O", 0.4827, 0.5137, 0.471], ["O", 0.0055, 0.2945, 0.2557], ["Be", 0.5412, 0.7052, 0.1249], ["Be", 0.2648, 0.7396, 0.289], ["O", 0.6426, 0.3476, 0.3527], ["O", 0.7065, 0.5548, 0.4536], ["O", 0.1137, 0.6044, 0.9897], ["Be", 0.0766, 0.4129, 0.2486], ["Be", 0.8707, 0.4515, 0.8986], ["Ti", 0.8648, 0.239, 0.9819], ["O", 0.2614, 0.8709, 0.2177], ["O", 0.4372, 0.2578, 0.0115], ["O", 0.3952, 0.7514, 0.3555], ["O", 0.8555, 0.9347, 0.0567], ["O", 0.0259, 0.5618, 0.235], ["O", 0.4678, 0.838, 0.1413], ["O", 0.066, 0.8112, 0.6157], ["Be", 0.9273, 0.2627, 0.3627], ["O", 0.3153, 0.7516, 0.9731], ["Be", 0.588, 0.8953, 0.0961], ["Be", 0.3591, 0.0209, 0.8822], ["Be", 0.2108, 0.1423, 0.2536], ["O", 0.9252, 0.5757, 0.8429], ["Be", 0.4208, 0.1134, 0.3644], ["O", 0.1822, 0.4542, 0.3593], ["O", 0.08, 0.1784, 0.7571]]}, "run_times": ["r²SCAN and HSE06 on the channel in our DFT code, 2 runs (3 to 12 atoms): 24 to 45 s each on 16 vCPUs (AMD EPYC, Intel Xeon).", "melt, quench and vibrations of the glass with PET-MAD, 6 runs (143 atoms): 4,485 to 5,767 s each on 4 vCPUs (AMD EPYC).", "r²SCAN relaxation of the glass in our DFT code, 6 runs (143 atoms): 129 to 551 s each on 16 vCPUs (AMD EPYC, Intel Xeon).", "levels of the glass in our DFT code, once with HSE06 and twice with dielectric-dependent PBE0, 6 runs (143 atoms): 207 to 788 s each on 16 vCPUs (AMD EPYC, Intel Xeon).", "melt and quench of the film with PET-MAD, 16 runs (180 atoms): 1,360 to 6,644 s each on 4 vCPUs (AMD EPYC, Intel Xeon).", "relaxation of the sheet on the film with PET-MAD and D3, 16 runs (216 atoms): 603 to 1,295 s each on 4 vCPUs (AMD EPYC).", "r²SCAN+rVV10 relaxation of the stack in our DFT code, 16 runs (216 atoms): 62 to 134 s each on 16 vCPUs (AMD EPYC, Intel Xeon)."]}